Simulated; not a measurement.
{"formula": "KAuPTe3", "space_group": "C2/m", "property": "orbital make-up of the electronic states", "method": {"name": "r²SCAN+rVV10, with Löwdin's projections of the states", "program": "our DFT code", "known_error": "In our tests on 61 crystals, our DFT code and VASP agreed within 0.05 eV on a centre and 1 point on a share nine times in ten, but another choice of orbitals often changes a share by 10 to 60% of itself, and typically moves a centre by 0.1 eV, or by 0.3 for an early metal's d and 0.7 for a metal's p."}, "notes": ["Our DFT code projects the states on free atoms' orbitals, made orthogonal by Löwdin's method, and our own script averages over energy, so counts and shares are approximate.", "A shell's centre is the mean energy of the middle 80% of its filled states, over all its element's atoms, and its marks are the means around their 10% and 90% points. Its count includes its share of the bonds, so a formally empty shell has one too.", "The shares of the highest filled and the lowest empty state are means over any states that are degenerate with them. Those within 0.3 eV can differ, since a flatter band nearby can outweigh that state.", "The rest of the states lies in shells that aren't named, such as most elements' outer s, or in no orbital, as between the atoms. Most metals' empty p shells aren't projected on, so their neighbours' counts and shares take in part of that weight.", "These states are calculated without spin–orbit coupling, which would split Au 5d and Te 5p.", "The remaining notes are on the crystal's structure and ground state.", "Without spin–orbit coupling, a narrow gap in r²SCAN+rVV10 of a compound of Sb, Te, Hg or Tl can be too wide as well as too narrow."], "caution": "The crystal's structure or ground state is in some doubt; see the notes after the results.", "values": {"filled_shells": {"K 3p": {"electrons_per_atom": 6.0, "centre_eV": -14.27, "lower_mark_eV": -14.3, "upper_mark_eV": -14.2}, "Au 5d": {"electrons_per_atom": 9.7, "centre_eV": -3.57, "lower_mark_eV": -4.9, "upper_mark_eV": -2.6}, "P 3p": {"electrons_per_atom": 3.3, "centre_eV": -5.59, "lower_mark_eV": -11.5, "upper_mark_eV": -2.1}, "Te 5s": {"electrons_per_atom": 1.9, "centre_eV": -10.96, "lower_mark_eV": -12.9, "upper_mark_eV": -5.9}, "Te 5p": {"electrons_per_atom": 4.4, "centre_eV": -2.55, "lower_mark_eV": -5.8, "upper_mark_eV": -0.7}}, "shares_within_0.3_eV_of_the_valence_band_top_percent": {"Te 5p": 91, "Au 5d": 3, "P 3p": 2, "Te 5s": 1, "the rest": 3}, "shares_within_0.3_eV_of_the_conduction_band_bottom_percent": {"Te 5p": 53, "P 3p": 12, "Te 5s": 3, "Au 5d": 2, "the rest": 30}, "shares_of_the_highest_filled_state_percent": {"Te 5p": 93, "Au 5d": 3, "P 3p": 2, "Te 5s": 1, "the rest": 2}, "shares_of_the_lowest_empty_state_percent": {"Te 5p": 47, "P 3p": 12, "Te 5s": 3, "Au 5d": 2, "the rest": 35}}, "structure": {"cell": {"a": 12.022, "b": 8.288, "c": 8.314, "beta": 108.73}, "sites": [["K", "4i", 0.1629, 0, 0.7444], ["Au", "4g", 0, 0.2513, 0], ["P", "4i", 0.4896, 0, 0.3627], ["Te", "4i", 0.2805, 0, 0.2019], ["Te", "8j", 0.105, 0.2568, 0.3232]], "relaxed_in": "r²SCAN+rVV10", "starting_structure": "a calculated one from the Alexandria database"}, "ground_state": {"method": "r²SCAN+rVV10", "program": "our DFT code", "energy_above_hull_meV_per_atom": 96, "magnetic_order": "none"}, "notes_on_the_results": {"notes": ["Energies are from the valence-band top, and states are counted down to −12 eV, or −17 for K 3p, P 3p, Te 5s and Te 5p. A shell may have gaps between its marks, so its centre is a mean and needn't be a level. Weight in a distant band can pull a mark far out, and the centre too.", "The highest energy at which K 3p holds most of the states is −14.19 eV, and the next band begins 1.05 eV above that.", "The remaining notes are on the crystal's structure and ground state.", "The crystal's relaxation moved far from the starting structure."]}, "run_times": {"this_property": ["Our DFT code, r²SCAN+rVV10 single point with density of states (12 atoms, 100 k-points, 567-point k-mesh for the density of states): 76 s on 16 vCPUs (Intel Xeon)."]}}